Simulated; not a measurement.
{"material": "amorphous Ge₁₃Te₅₅Se₃₂", "nominal_atomic_percent": {"Ge": 13.0, "Se": 32.0, "Te": 55.0}, "how_its_cells_were_made": "A learned potential (a NEP) cooled 6 melts of about 100 atoms (starting temperature 1200 K) at 0.7 K/ps, under 0.3 GPa, and another, PET-MAD, annealed them. VASP, in r²SCAN+rVV10 without spin, then relaxed each glass's atoms and volume at 0 K. The melts were cooled under a load, which was chosen to bring six trial glasses near their measured densities. So fast a quench leaves more disorder than a real glass has, and the composition may really crystallise or unmix.", "cell": "Number 2 of 6. One cell's values scatter about the glass's.", "atoms_in_the_cell": {"Ge": 13, "Se": 32, "Te": 55}, "structure": {"method": "A learned potential's quench, last relaxed in r²SCAN+rVV10 by our DFT code.", "cubic_cell_side_angstrom": 15.038, "positions_angstrom": {"Ge": [[13.73, 10.35, 1.59], [3.63, 14.1, 6.61], [2.05, 11.93, 8.63], [0.63, 3.2, 2.76], [0.29, 12.53, 11.16], [4.84, 10.94, 14.84], [2.93, 6.33, 7.07], [12.78, 9.84, 6.42], [14.67, 8.0, 8.09], [9.27, 13.76, 9.4], [2.05, 11.11, 1.58], [9.2, 10.95, 6.87], [7.02, 13.02, 6.44]], "Se": [[14.92, 8.34, 2.26], [1.3, 4.57, 7.44], [0.57, 13.73, 9.11], [0.02, 12.31, 1.82], [13.76, 4.33, 1.82], [10.47, 9.08, 6.27], [1.2, 13.36, 13.18], [2.01, 8.28, 8.18], [13.2, 11.64, 5.04], [1.76, 11.01, 6.46], [6.83, 10.69, 7.04], [4.25, 12.86, 8.54], [1.66, 10.61, 10.58], [0.09, 2.13, 4.83], [12.1, 2.5, 11.58], [13.62, 10.07, 8.62], [5.4, 13.88, 4.98], [1.62, 13.22, 5.63], [5.41, 8.86, 1.15], [13.89, 7.78, 5.86], [2.96, 1.27, 7.12], [9.09, 12.73, 5.28], [8.71, 13.67, 11.69], [7.35, 14.57, 8.2], [2.28, 4.82, 3.33], [4.22, 5.65, 8.95], [13.65, 10.4, 14.2], [8.5, 2.8, 0.84], [10.12, 11.59, 8.94], [3.95, 12.47, 1.57], [1.3, 1.43, 1.41], [11.0, 0.37, 9.16]], "Te": [[8.28, 7.84, 3.52], [6.09, 4.06, 8.09], [13.77, 6.12, 9.68], [4.97, 1.67, 10.53], [11.21, 7.08, 9.73], [4.52, 12.77, 12.17], [13.05, 0.74, 2.96], [2.16, 10.04, 14.18], [10.83, 14.46, 1.73], [4.04, 1.51, 1.86], [9.69, 3.22, 7.62], [13.43, 8.09, 13.17], [10.15, 5.81, 6.89], [10.98, 6.3, 3.84], [6.62, 5.74, 14.75], [5.95, 3.79, 12.84], [2.0, 2.29, 13.17], [10.06, 4.1, 11.05], [6.95, 11.71, 11.18], [4.84, 2.69, 5.89], [10.6, 5.41, 13.95], [12.3, 13.51, 13.76], [10.99, 8.9, 12.0], [7.63, 11.41, 14.61], [12.85, 2.99, 14.0], [2.22, 1.88, 10.42], [11.55, 10.64, 2.99], [3.93, 4.23, 1.49], [0.2, 4.37, 13.35], [7.22, 6.47, 5.88], [12.58, 14.36, 7.48], [7.04, 4.04, 4.07], [11.73, 7.11, 1.17], [1.48, 7.36, 14.66], [5.18, 7.79, 12.65], [5.19, 0.25, 12.97], [9.97, 9.22, 0.83], [7.59, 8.39, 9.37], [11.34, 14.88, 5.05], [9.86, 0.97, 14.68], [7.77, 12.06, 2.19], [4.41, 7.06, 5.03], [1.96, 9.27, 3.41], [7.47, 5.87, 10.36], [7.02, 1.5, 2.46], [8.11, 2.2, 11.97], [14.5, 0.22, 13.52], [12.75, 12.36, 11.28], [5.06, 9.37, 10.24], [8.71, 7.3, 13.34], [2.76, 6.56, 12.26], [14.27, 4.27, 5.96], [6.17, 9.87, 3.31], [11.73, 3.52, 3.33], [9.17, 2.33, 5.0]]}}, "density": {"method": "The volume that VASP's r²SCAN+rVV10 gave after the learned potential's quench.", "known_error": "It was about 4% under the measured density in 32 chalcogenide glasses and films.", "g_per_cm3": 5.12}, "thermal_conductivity": {"method": "Calculated by the harmonic theory of Allen and Feldman, in r²SCAN+rVV10 without spin, by our plane-wave PAW DFT code. That relaxed the cell's atoms again at its volume, to 0.003 eV/Å, and found its force constants by perturbation theory, at 300 eV and Γ. They were interpolated to 4×4×4 wavevectors. The long-ranged forces of the Born charges are left out in this cell, where the filled and empty levels at that k-point, which may be a defect's, lie within 0.5 eV, and the levels there are smeared by 0.05 eV. A mode's diffusivity sums its couplings to the others by the heat flux, and we gave that sum's delta function a Gaussian's standard deviation of 0.29 meV, which is four spacings of the lower half of the modes. The modes have Bose–Einstein statistics, and the structure is frozen at every temperature. Anharmonicity, the long free paths of sound waves, any electrons' heat and a film's interfaces are left out.", "known_error": "It usually reads low, and it failed its check on changes. For about 35 chalcogenide glasses and films at room temperature, it gave a median of about 0.75 of the measured value, and 0.6 to 1.15 for eight in ten. Most bulk selenides read about 0.7, as did Ge₂Sb₂Te₅, the best-measured film, while one laboratory's films and two Te-rich glasses mostly read high. It followed the changes among bulk Ge–Ga–Se glasses, but among like tellurides it did worse than assuming none. Other temperatures are unchecked, and many such glasses soften or crystallise below 600 K.", "cautions": ["Some of these results are doubtful; see the notes after them."], "at_300_k_w_per_m_k": 0.128, "along_x_y_and_z_at_300_k_w_per_m_k": [0.151, 0.109, 0.123], "by_temperature_w_per_m_k": {"100 K": 0.121, "150 K": 0.125, "200 K": 0.127, "250 K": 0.128, "300 K": 0.128, "400 K": 0.129, "500 K": 0.129, "600 K": 0.129}, "notes_on_the_results": {"cautions": ["In this cell, some interpolated modes away from Γ are imaginary, and are left out."]}}, "run_times": ["r²SCAN+rVV10 relaxation, perturbation theory and Allen–Feldman sums in our DFT code (100 atoms): 3,281 s on 16 vCPUs (AMD EPYC)."]}